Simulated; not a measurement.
{"formula": "Mg2SiS4", "space_group": "I-42m", "property": "effective masses", "method": {"name": "r²SCAN without spin–orbit coupling or phonons, as the bare bands' conductivity masses, averaged over each edge's carriers at 300 K", "program": "The DFT code and BoltzTraP2 26.3.1", "known_error": "In our tests against HSE06 with spin–orbit coupling, r²SCAN's mean masses were 8% off for the electrons of 12 semiconductors and 13% off for the holes of nine, which were mostly too light."}, "notes": ["A carrier's mass is the harmonic mean over directions.", "The distance to the next band is the least at one k-point, among the states within 0.1 eV of the edge.", "Coordinates of k are in the reciprocal axes of the conventional cell.", "The remaining notes are on the crystal's structure and ground state.", "The gap in r²SCAN is typically 20 to 30% too narrow, by our tests."], "caution": "The crystal's structure or ground state is in some doubt; see the notes after the results.", "structure": {"cell": {"a": 5.913, "c": 9.379}, "sites": [["Mg", "4d", 0, 0.5, 0.25], ["Si", "2a", 0, 0, 0], ["S", "8i", 0.2193, 0.2193, 0.115]], "relaxed_in": "r²SCAN", "starting_structure": "a calculated one from the Alexandria database"}, "values": {"electron_mass_mₑ": 0.85, "electron_masses_by_direction_mₑ": {"in the ab plane": 1.1, "along c": 0.6}, "electron_density_of_states_mass_mₑ": 1.1, "effective_density_of_conduction_states_at_300_K_per_cm3": 2.9e+19, "conduction_bottom_at": "Γ", "distance_to_the_next_conduction_band_eV": 0.21, "hole_mass_mₑ": 2.1, "hole_masses_by_direction_mₑ": {"in the ab plane": 1.8, "along c": 3.5}, "hole_density_of_states_mass_mₑ": 5.9, "effective_density_of_valence_states_at_300_K_per_cm3": 3.6e+20, "valence_top_at": "near k = (0.57, 0, 0)", "distance_to_the_next_valence_band_eV": 0.25}, "ground_state": {"method": "r²SCAN", "program": "dft", "energy_above_hull_meV_per_atom": 53, "magnetic_order": "none"}, "notes_on_the_results": {"notes": ["The remaining notes are on the crystal's structure and ground state.", "The crystal lies 53 meV per atom above another structure of this formula, one from the Materials Project in space group Pnma."]}, "run_times": {"this_property": ["r²SCAN single point with band energies (7 atoms, 75 k-points, bands at 40 k-points): 9 s on 4 vCPUs (AMD EPYC).", "r²SCAN single point with band energies, 4 runs (7 atoms, 75 k-points): from 8 s (bands at 244 k-points) to 12 s (bands at 320 k-points) on 16 vCPUs (AMD EPYC), summing to 40 s.", "BoltzTraP2, band interpolation and Boltzmann transport (7 atoms, 5 bands, 500 irreducible k-points): 5 s on 4 vCPUs (AMD EPYC).", "Together these used 12 vCPU-minutes."]}}